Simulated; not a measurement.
{"material": "amorphous Al₆₇Y₃₃ oxide", "nominal_atomic_percent": {"Al": 26.8, "O": 60.0, "Y": 13.2}, "how_its_cells_were_made": "The learned potential PET-MAD-S 1.6 cooled 6 melts of about 100 atoms (starting temperature 3500 to 3900 K) at 78 to 85 K/ps, with its pressure corrected to DFT's, to 45% of their starting temperature, and then to 300 K in a few ps. VASP, in r²SCAN+rVV10 without spin, then relaxed each glass's atoms and volume at 0 K. Springs kept the hot anions from pairing. So fast a quench leaves more disorder than a real glass has, and the composition may really crystallise or unmix.", "cell": "Number 2 of 6. One cell's values scatter about the glass's.", "atoms_in_the_cell": {"Al": 27, "O": 60, "Y": 13}, "structure": {"method": "A learned potential's quench, last relaxed in r²SCAN+rVV10 by our DFT code.", "cubic_cell_side_angstrom": 10.612, "positions_angstrom": {"Al": [[3.43, 4.33, 7.25], [5.84, 0.92, 4.74], [4.63, 8.97, 2.13], [4.07, 8.64, 5.35], [9.89, 6.21, 1.84], [4.93, 5.66, 4.35], [5.87, 6.82, 1.43], [6.0, 3.58, 6.45], [1.0, 4.84, 8.06], [3.49, 1.73, 5.72], [8.93, 5.67, 6.9], [3.47, 7.2, 7.19], [7.41, 9.95, 2.09], [3.17, 6.99, 10.32], [3.9, 3.18, 2.99], [10.18, 2.23, 7.85], [1.46, 4.5, 0.29], [8.58, 2.65, 5.42], [1.33, 9.5, 0.38], [1.4, 2.16, 1.52], [7.44, 2.21, 8.58], [6.56, 2.13, 2.57], [10.36, 8.97, 3.0], [4.07, 0.1, 10.48], [9.29, 3.21, 2.52], [2.48, 1.72, 9.03], [6.96, 9.84, 9.65]], "O": [[1.03, 0.48, 1.59], [2.38, 5.76, 7.3], [0.28, 4.79, 9.66], [1.82, 1.3, 5.11], [10.37, 8.99, 7.36], [8.55, 7.2, 5.98], [3.76, 4.91, 3.3], [9.15, 6.62, 0.34], [2.46, 8.49, 6.41], [9.47, 1.27, 6.5], [7.1, 2.34, 4.34], [5.01, 8.37, 6.94], [10.28, 9.61, 10.36], [4.15, 7.49, 1.18], [6.16, 4.83, 5.23], [4.15, 10.44, 5.3], [5.23, 9.63, 9.69], [4.37, 1.86, 4.02], [1.19, 5.85, 4.5], [4.06, 6.76, 5.38], [3.07, 0.98, 7.4], [4.07, 6.99, 8.85], [8.03, 2.35, 1.67], [0.29, 3.59, 7.01], [3.91, 10.43, 1.59], [4.3, 1.6, 9.61], [0.87, 5.49, 1.68], [2.43, 10.5, 9.96], [9.65, 7.34, 3.19], [3.71, 8.59, 3.58], [6.72, 10.35, 5.71], [7.55, 2.95, 6.98], [10.5, 6.19, 7.51], [9.08, 2.4, 9.23], [7.15, 0.47, 8.39], [5.2, 3.02, 1.8], [6.27, 5.91, 0.01], [5.25, 1.96, 6.33], [9.08, 10.02, 2.51], [5.1, 4.53, 7.71], [2.26, 2.82, 0.19], [6.67, 3.24, 9.72], [3.04, 5.32, 0.2], [6.03, 6.31, 3.09], [8.0, 5.53, 8.35], [6.3, 0.38, 2.96], [10.47, 2.94, 1.25], [1.66, 7.86, 10.16], [9.83, 2.67, 4.07], [2.19, 2.76, 2.92], [2.56, 3.53, 8.52], [8.8, 4.89, 2.38], [0.79, 1.27, 8.56], [0.58, 9.4, 4.53], [7.55, 10.56, 0.45], [7.72, 8.51, 8.77], [3.16, 3.52, 5.76], [1.27, 8.65, 2.07], [6.35, 8.54, 1.84], [8.9, 4.55, 5.53]], "Y": [[1.09, 3.64, 4.85], [9.54, 0.89, 0.45], [8.37, 4.57, 10.3], [4.63, 3.7, 10.23], [6.24, 6.81, 8.5], [8.36, 9.71, 6.82], [2.35, 6.6, 2.86], [0.46, 7.47, 5.76], [7.96, 6.0, 4.19], [10.1, 7.73, 9.3], [2.36, 10.58, 3.44], [1.19, 10.54, 6.75], [5.04, 10.58, 7.49]]}}, "density": {"method": "The volume that VASP's r²SCAN+rVV10 gave after the learned potential's quench.", "known_error": "It was 4% from the measured density (root mean square) in 45 oxide glasses and dense films.", "g_per_cm3": 3.95}, "thermal_conductivity": {"method": "Calculated by the harmonic theory of Allen and Feldman, in r²SCAN+rVV10 without spin, by our plane-wave PAW DFT code. That relaxed the cell's atoms again at its volume, to 0.003 eV/Å, and found its force constants by perturbation theory, at 500 eV and Γ. They were interpolated to 4×4×4 wavevectors, with the long-ranged forces of the Born charges. A mode's diffusivity sums its couplings to the others by the heat flux, and we gave that sum's delta function a Gaussian's standard deviation of 1.3 meV, which is four spacings of the lower half of the modes. The modes have Bose–Einstein statistics, and the structure is frozen at every temperature. Anharmonicity, the long free paths of sound waves, any electrons' heat and a film's interfaces are left out.", "known_error": "It usually reads low, and it failed its check on films. For about 55 bulk oxide glasses at room temperature, it gave a median 0.8 of the measured value, and 0.65 to 1.1 for eight in ten. About a quarter of those were measured as diffusivities, which we multiplied by our own heat capacities. For 19 oxide and nitride films the median was 0.8 too, but that range was 0.5 to 1.6, and it predicted the changes between one laboratory's films no better than assuming none. In–Zn and In–Ga–Zn oxides read 0.45 to 0.75, and no oxide of Hf or Zr could be checked. Other temperatures are nearly unchecked, and the cold values can be much lower still, as Si₃N₄'s was at 100 K.", "at_300_k_w_per_m_k": 1.08, "along_x_y_and_z_at_300_k_w_per_m_k": [1.14, 1.08, 1.02], "by_temperature_w_per_m_k": {"100 K": 0.47, "150 K": 0.696, "200 K": 0.865, "250 K": 0.988, "300 K": 1.08, "400 K": 1.19, "500 K": 1.26, "600 K": 1.3}}, "dielectric_response": {"method": "Perturbation theory in r²SCAN+rVV10 by our DFT code, on a shifted 2×2×2 mesh, with the ions' part from the harmonic modes at Γ. One soft mode can dominate that part in a cell.", "known_error": "These weren't themselves checked against measurements. In 356 oxide cells both constants were a median 2% above those of a method in VASP, whose static constant erred by about 25% against measured oxides. That one was 1.6 to 1.8 times too high for five of nine films with much La or Zr, and only 0.4 to 0.6 of the four highest measured constants, those of Nb₂O₅, SrTa₂O₆, LaLuO₃ and a bismuth borate.", "electronic_dielectric_constant": 3.22, "static_dielectric_constant": 13.9, "mean_born_charges_e": {"Al": 2.71, "O": -2.02, "Y": 3.71}}, "run_times": ["r²SCAN+rVV10 relaxation, perturbation theory with a field and Allen–Feldman sums in our DFT code (100 atoms): 432 s on 16 vCPUs (AMD EPYC)."]}